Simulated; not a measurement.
{"formula": "CsPaAs2", "space_group": "R-3m", "property": "refractive index and optical absorption", "method": {"name": "r²SCAN+rVV10 by independent particles, moved to HSE06's gap, without excitons, local fields, phonons or spin–orbit coupling", "program": "dft", "known_error": "In our tests on 54 crystals with direct gaps over 1.2 eV, it missed the refractive index measured below the gap by 3% on average, while Abbe numbers were about a quarter too high, and absorption near the edge was often only half the measured."}, "notes": ["If p, d or f levels of Pa form a band edge, spin–orbit coupling mixes them, which can brighten a weak or forbidden transition, though not one that parity forbids. r²SCAN+rVV10 misplaces the f levels of Pa, so the transitions from or to them are unreliable.", "The onsets share the error of HSE06's gap. In our three tests on gaps that end in an empty f level, HSE06 without spin–orbit coupling lay 0 to 1.1 eV above the measured optical gap.", "Coordinates of k are in the reciprocal axes of the conventional cell.", "The remaining notes are on the crystal's structure and ground state.", "Few compounds of Pa have been made, so a missing competing phase is likelier than usual.", "The gap in r²SCAN+rVV10 is typically 20 to 30% too narrow, by our tests."], "structure": {"cell": {"a": 4.27, "c": 24.914}, "sites": [["Cs", "3a", 0, 0, 0], ["Pa", "3b", 0, 0, 0.5], ["As", "6c", 0, 0, 0.2241]], "relaxed_in": "r²SCAN+rVV10", "starting_structure": "a calculated one from the Alexandria database"}, "values": {"refractive_index_at_long_wavelengths": 3.03, "electronic_permittivity": 9.19, "refractive_index_at_589_nm": 5.06, "refractive_index_at_589_nm_by_polarisation": {"across c": 5.72, "along c": 3.35}, "birefringence_at_long_wavelengths": 0.582, "birefringence_at_589_nm": 2.374, "abbe_number": null, "onset_of_direct_absorption_at_1_per_μm_eV": 1.94, "onset_above_band_gap_eV": 0.06, "onset_of_direct_absorption_at_10_per_μm_eV": 2.09, "direct_absorption_at_589_nm_per_μm": 15, "efficiency_of_an_ideal_solar_cell_0.5_μm_thick_by_direct_absorption_percent": 22.9}, "ground_state": {"method": "r²SCAN+rVV10", "program": "dft", "energy_above_hull_meV_per_atom": 0, "magnetic_order": "none"}, "notes_on_the_results": {"notes": ["Every transition is moved up by 0.58 eV, which makes the least direct gap 1.93 eV, as in HSE06. The band gap in HSE06 is 1.88 eV, and without phonons nothing is absorbed between the two.", "The transition across r²SCAN+rVV10's least direct gap, at a point near k = (0.29, 0, 1.02), is weak: its Kane energy 2|p|²/m is 0.06 eV, as a mean over polarisations (0.09 across c and 0.00 along c). No transition at that point up to 3.0 eV higher has a mean Kane energy of 1 eV.", "The polarisations' onsets lie close together: their spread, from where one reaches 1 per μm to where all do, is 0.08 eV.", "Up to 9 eV, the mean ε₂, smoothed by 0.1 eV, has peaks of 15 at 2.3 eV, 12 at 2.8 eV, 11 at 3.4 eV and 7.8 at 6.8 eV.", "Light of 589 nm lies above the direct gap, so the index there is the real part of a complex one, which we haven't tested and which can change fast with the wavelength. The mean index doesn't rise from 656 nm to 486, where it is 3.94 and 3.17, so it has no Abbe number.", "Sunlight (AM1.5G) offers 17.5 mA/cm² above the band gap of 1.88 eV, of which a film 500 nm thick on a mirror, with no reflection at its front, absorbs 15.8. With only the radiative loss of a perfect absorber with that gap, a film's efficiency would be 22.9%.", "Spin–orbit coupling, which is left out, narrows the band gap by 0.06 eV, but hardly changes the least direct one."]}, "run_times": {"this_property": ["HSE06 single point with band energies (4 atoms, 196 k-points, bands at 7 k-points): 2.8 min on 16 vCPUs (Intel Xeon).", "r²SCAN+rVV10 single point with independent-particle optics (4 atoms, 196 k-points, 62 bands, k·p interpolation between the k-points): 16 s on 4 vCPUs (AMD EPYC).", "r²SCAN+rVV10 single point with independent-particle optics (4 atoms, 196 k-points, 1 k-point for the optics, 20 empty bands): 10 s on 4 vCPUs (AMD EPYC).", "Together these used 46 vCPU-minutes."]}}